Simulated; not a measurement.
{"reaction": "Ti(NMe2)4(thf) → Ti(NMe2)4 + THF", "what": "Loss of thf from tetrakis(dimethylamido)(tetrahydrofuran)titanium as a neutral molecule, in the gas", "ligands": {"NMe2": "dimethylamido", "thf": "tetrahydrofuran"}, "about": "Each species is calculated as one uncharged molecule in vacuum, in its lowest form found, whatever its form in a real solid, liquid or vapour. Molecules are chosen to fill series, and some have never been made.", "series": ["Loss of thf from M(NMe2)4(thf) as a neutral molecule, in the gas", "Loss of L from Ti(NMe2)4L as a neutral molecule, in the gas", "Loss of thf from Ti(thf)Z4 as a neutral molecule, in the gas"], "method": {"program": "The DFT code, in Gaussian basis sets, with all electrons and scalar relativity (X2C).", "structures": "Shapes, conformers and spins were searched with the learned potential OrbMol-v2. The lowest few of each spin were then relaxed in PBE0-D3(BJ), which also gave the harmonic vibrations. That used x2c-TZVPPall on C and H, and the energies' basis on other atoms.", "energies": "Single points on those structures, each with a search for lower electronic states, in x2c-TZVPPall (quadruple zeta from K on) with added diffuse functions, and with no counterpoise correction. Open shells are unrestricted, and so is a singlet where that lowers it. Each species has the spin that is lowest in ωB97M-V, which is the main method. ωB97M(2) is a double hybrid.", "thermal_terms": "An ideal gas at 1 bar, of rigid rotors with PBE0-D3(BJ)'s unscaled harmonic vibrations. The entropy of modes under about 100 cm⁻¹ is damped by Grimme's formula. Only one conformer counts, so entropies and free energies of floppy molecules are rough. All the methods share these terms, and the spin–orbit shift.", "charges_and_bond_orders": "Intrinsic charges and spin populations come from the DFT code's own form of intrinsic atomic orbitals, and bond orders are Wiberg–Mayer indices in similar orbitals.", "spin_orbit_coupling": "Only degenerate radicals' first-order lowering is counted, from their PBE0 orbitals, or for a free atom from the DFT code's built-in PBE atom."}, "check_against_measurements": "This reaction counts as unchecked, as the check had too few cases like it. On 25 measured binding enthalpies of neutral ligands (mostly CO on transition metals, and amines and ethers on group 13), ωB97M-V is off by a mean of 13 kJ/mol (12%), and misses the marks that were set beforehand.", "check_of_the_search": "Of 139 random reactions that were searched again, with 2.5 times the effort and other random starts, 0 of 263 species and 2 of 32 saddles came out over 4 kJ/mol lower. The largest fall in a barrier was 41 kJ/mol (13%). The reaction enthalpies moved by a mean of 0.1 kJ/mol (0.04%). That leaves out 1 whose repeat hadn't ended.", "products_less_reactants": {"enthalpy_at_298_K_kJ_per_mol": {"ωB97M-V": 21.5, "PBE0-D3(BJ)": 20.4, "r²SCAN-D4": 18.9, "ωB97M(2)": 20.0}, "agreement": "The 4 values agree on its sign. They span 3 kJ/mol, or 12% of ωB97M-V's.", "its_parts_kJ_per_mol": {"ωB97M-V electronic energy": 27.3, "spin–orbit shift": 0.0, "PBE0-D3(BJ) zero-point energy": -4.0, "heating to 298 K": -1.9}, "PBE0-D3(BJ)_entropy_at_298_K_J_per_mol_K": 163, "ωB97M-V_Gibbs_energy_at_1_bar_kJ_per_mol": {"298 K": -27, "500 K": -63, "700 K": -99}, "D3(BJ)_dispersion's_part_of_PBE0's_value_kJ_per_mol": 24.4}, "the_broken_bond_in_PBE0-D3(BJ)": {"ligand": "thf", "binds": "not bonded to the centre", "distances_Å": {"Ti–O": 4.665}, "bond_order": 0.0, "ligand's_intrinsic_charge_e": 0.0, "ligand's_Bader_charge_e": -0.01, "electronic_energy_to_part_the_unrelaxed_fragments_kJ_per_mol": 29, "their_relaxation_afterwards_kJ_per_mol": {"the rest": -2, "the ligand": 0}}, "ceilings_on_the_rate": {"method": "A rough ceiling, as no path was searched: the equilibrium constant, times the rate at which the two products would rejoin if every collision of hard spheres 5 Å across did so, and at most kT/h. A barrier to rejoining, a change of spin or the need to line up makes the real rate lower, perhaps by powers of ten. It's the forward rate alone, in the high-pressure limit, so a small molecule at a reactor's pressure can be far slower, and a surface far faster. The rates aren't checked against measurements, and an error of 10 kJ/mol changes one 8-fold at 300 °C. The methods share their entropies, whose error can be tenfold too, and isn't in the spread.", "200 °C": "In every method it's at the cap that kT/h sets, 10^13.0 per s, so the energies don't limit it.", "300 °C": "In every method it's at the cap that kT/h sets, 10^13.1 per s, so the energies don't limit it.", "400 °C": "In every method it's at the cap that kT/h sets, 10^13.1 per s, so the energies don't limit it."}, "species": [{"species": "Ti(NMe2)4(thf)", "name": "tetrakis(dimethylamido)(tetrahydrofuran)titanium", "formula": "C12H32N4OTi", "spin": "singlet", "starts_relaxed": {"by the learned potential": 56, "by DFT, until clearly higher": 4}, "in_PBE0-D3(BJ)": {"bonds_to_the_centre": [{"ligand": "NMe2", "count": 1, "distances_Å": {"Ti–N": 1.9}, "bond_order": 0.97, "relaxed_force_constant_N_per_m": 309, "ligand's_intrinsic_charge_e": -0.32}, {"ligand": "NMe2", "count": 2, "distances_Å": {"Ti–N": 1.917}, "bond_order": 0.9, "relaxed_force_constant_N_per_m": 274, "ligand's_intrinsic_charge_e": -0.36}, {"ligand": "NMe2", "count": 1, "distances_Å": {"Ti–N": 1.887}, "bond_order": 1.0, "relaxed_force_constant_N_per_m": 309, "ligand's_intrinsic_charge_e": -0.3}, {"ligand": "thf", "count": 1, "binds": "not bonded to the centre", "distances_Å": {"Ti–O": 4.665}, "bond_order": 0.0, "ligand's_intrinsic_charge_e": 0.0}], "angles_degrees": {"N–Ti–N": [106, 107, 110, 111, 115]}, "centre's_charge_e": {"intrinsic": 1.32, "Bader": 2.12}, "dipole_moment_D": 1.35, "highest_filled_level_eV": -5.78, "orbital_gap_eV": 5.35, "zero_point_energy_kJ_per_mol": 1166.7, "entropy_at_298_K_J_per_mol_K": 741, "strongest_harmonic_infrared_bands_[cm⁻¹,km/mol]": [[994, 394], [1290, 216], [2961, 388], [2966, 510], [2993, 333]], "atoms_Å": "Ti 0.000 0.000 0.000; C -0.423 2.630 1.387; N 0.076 1.282 1.401; C 0.693 0.938 2.657; H 0.379 3.360 1.579; H -0.868 2.864 0.421; H -1.188 2.785 2.162; H 1.082 -0.083 2.631; H -0.021 1.003 3.490; H 1.531 1.610 2.895; C 2.904 -0.138 -0.052; N 1.688 -0.908 -0.035; C 1.941 -2.319 0.073; H 3.532 -0.355 0.825; H 2.690 0.934 -0.037; H 3.513 -0.345 -0.946; H 1.007 -2.881 0.082; H 2.489 -2.563 0.996; H 2.550 -2.691 -0.765; C -2.269 -1.301 1.544; N -1.397 -1.201 0.408; C -1.667 -2.187 -0.609; H -2.025 -0.533 2.279; H -2.187 -2.283 2.032; H -3.323 -1.172 1.256; H -1.542 -3.210 -0.228; H -0.996 -2.079 -1.468; H -2.694 -2.103 -0.994; C 0.562 1.694 -2.366; N -0.414 0.980 -1.589; C -1.753 1.189 -2.076; H 1.573 1.509 -1.998; H 0.389 2.780 -2.335; H 0.540 1.396 -3.425; H -1.859 0.879 -3.127; H -2.473 0.621 -1.485; H -2.040 2.250 -2.028; C 2.179 -2.978 -3.856; C 1.742 -1.529 -3.674; C 0.284 -1.604 -4.087; O -0.174 -2.882 -3.665; C 0.935 -3.739 -3.420; H 2.401 -3.178 -4.906; H 3.058 -3.244 -3.268; H 2.316 -0.824 -4.275; H 1.812 -1.231 -2.625; H 0.173 -1.513 -5.175; H -0.334 -0.844 -3.606; H 0.968 -3.975 -2.350; H 0.792 -4.672 -3.971"}}, {"species": "Ti(NMe2)4", "name": "tetrakis(dimethylamido)titanium (TDMAT)", "formula": "C8H24N4Ti", "spin": "singlet", "starts_relaxed": {"by the learned potential": 32, "by DFT, until clearly higher": 1}, "in_PBE0-D3(BJ)": {"bonds_to_the_centre": [{"ligand": "NMe2", "count": 4, "distances_Å": {"Ti–N": 1.903}, "bond_order": 0.95, "relaxed_force_constant_N_per_m": 297, "ligand's_intrinsic_charge_e": -0.33}], "angles_degrees": {"N–Ti–N": [109, 110]}, "centre's_charge_e": {"intrinsic": 1.33, "Bader": 2.12}, "dipole_moment_D": 0.01, "highest_filled_level_eV": -5.78, "orbital_gap_eV": 5.34, "zero_point_energy_kJ_per_mol": 855.4, "entropy_at_298_K_J_per_mol_K": 607, "strongest_harmonic_infrared_bands_[cm⁻¹,km/mol]": [[601, 274], [993, 619], [1292, 217], [2964, 1028], [2997, 401]], "atoms_Å": "Ti 0.000 0.000 0.000; C -1.361 -0.550 -2.479; N -1.520 -0.034 -1.143; C -2.874 0.354 -0.856; H -2.006 -1.423 -2.659; H -1.615 0.203 -3.240; H -0.328 -0.861 -2.655; H -3.223 1.143 -1.538; H -2.958 0.728 0.165; H -3.569 -0.493 -0.962; C 0.162 -2.879 -0.083; N 0.926 -1.658 -0.118; C 2.335 -1.890 -0.283; H 0.453 -3.517 0.764; H -0.906 -2.666 0.014; H 0.300 -3.472 -0.999; H 2.879 -0.946 -0.318; H 2.549 -2.435 -1.215; H 2.746 -2.490 0.542; C 1.137 2.187 -1.745; N 1.159 1.412 -0.535; C 2.191 1.835 0.377; H 0.338 1.847 -2.404; H 2.087 2.108 -2.294; H 0.972 3.255 -1.540; H 2.161 1.245 1.298; H 3.194 1.717 -0.060; H 2.080 2.893 0.657; C -0.596 -0.659 2.886; N -0.565 0.277 1.796; C -0.994 1.596 2.184; H -0.255 -1.642 2.559; H 0.053 -0.338 3.715; H -1.610 -0.770 3.296; H -0.932 2.290 1.341; H -2.036 1.597 2.539; H -0.374 2.004 2.996"}}, {"species": "THF", "name": "tetrahydrofuran", "formula": "C4H8O", "smiles": "C1CCOC1", "spin": "singlet"}], "notes_on_the_results": {"remarks": ["In the lowest form found, thf is only loosely held, over 1.3 times the sum of the covalent radii from the centre."]}, "run_times": ["search over shapes, conformers and spins, with the learned potential OrbMol-v2, 3 runs (13 to 50 atoms): 16 to 1,740 s each on 4 vCPUs (AMD EPYC).", "PBE0-D3(BJ) relaxations and vibrations, in the DFT code (50 atoms): 1,401 s on 32 vCPUs (AMD EPYC).", "single points in four functionals, with PBE0's charges and bond orders, in the DFT code (50 atoms): 303 s on 32 vCPUs (AMD EPYC).", "PBE0-D3(BJ) relaxations and vibrations, in the DFT code (37 atoms): 271 s on 16 vCPUs (AMD EPYC).", "single points in four functionals, with PBE0's charges and bond orders, in the DFT code (37 atoms): 185 s on 16 vCPUs (AMD EPYC).", "PBE0-D3(BJ) relaxations and vibrations, in the DFT code (13 atoms): 22 s on 4 vCPUs (AMD EPYC).", "single points in four functionals, with PBE0's charges and bond orders, in the DFT code (13 atoms): 46 s on 4 vCPUs (AMD EPYC).", "PBE0-D3(BJ) single points of the two unrelaxed fragments, in the DFT code (37 atoms): 24 s on 16 vCPUs (AMD EPYC)."]}